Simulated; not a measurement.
{"material": "amorphous Al₀.₇P₀.₃O₁.₃₁N₀.₃₃ on GaN", "family": "amorphous insulators on GaN and silicon carbide", "design": {"channel": "GaN", "host": "Al", "guest": "P", "share": 0.3, "nitrogen": 0.2}, "what": "one periodic stack of amorphous Al₀.₇P₀.₃O₁.₃₁N₀.₃₃ and GaN(0001), with two interfaces", "formula": "Al35Ga120H18N138O72P15", "method": "Quenched from the melt with the learned potential PET-MAD, and partly relaxed in r²SCAN with the channel's inner planes held. The barriers use this stack's line-up, HSE06 edges for the channel, and dielectric-dependent PBE0 edges for the vibrating glass. The channel is two mirrored halves, whose backs are capped with hydrogen and face each other across a gap.", "check_against_measurements": {"summary": "Barriers for holes were compared with 18 photoemission values from three groups, mostly of simple oxides on GaN. A change of insulator within one group's values was 0.63 eV off, against 1.03 eV for predicting no change, but among the metal oxides alone it was hardly better than predicting no change. Barriers for electrons failed the same check (1.6 eV off, no better than no change), and oxynitrides, the interface's own dipole and the other properties are unchecked.", "properties": {"barrier for holes": {"bar": "missed, with an error in a change of 0.63 eV, where 0.5 was allowed and predicting no change gives 1.03", "least_change_taken_as_resolved": "0.65 eV"}}, "failed": {"barrier for electrons": "an error in a change of 1.63 eV, against a bar of 0.50 and 1.60 for predicting no change"}}, "known_limit": "Against 12 measured cases on GaN and SiC, ten of this method's conduction edges were within about 0.8 eV, as often high as low. MgO's was about 3 eV too low, and that of an oxide of Al and Ti 1.5 eV too high. So a change in the barrier for electrons between insulators was no better than predicting none.", "caveats": ["By our own rule, a cell is partly crystallised if its cations' strongest Bragg peak is over half a perfect crystal's. Glassy ones have 0.15 to 0.4 of it, and some lie between.", "The hybrid's gaps of these glasses can miss those of real films by about 2 eV either way. Silica's is 9.9 eV against a measured 8.9 (Afanas'ev and Stesmans, 2000), and MgO's barriers on GaN are 2.3 eV for holes and 0.1 for electrons, against a measured 1.2 and 2.8 (Supardan and colleagues, 2019)."], "against_photoemission": "This very pair wasn't compared. In the check's Al₂O₃ on GaN, the insulator's conduction edge over the channel's valence edge is 0.13 eV above the median of 3 series of measurements (whose values span 0.8 eV), and the barrier for holes is within 0.1 eV of the median of 2 series of measurements (whose values span 0.8 eV). Nitrogen moves the valence edge, and this design may miss by another amount.", "quench_ps": 13.8, "partly_crystallised": false, "strongest_bragg_peak_of_the_cations": 0.227, "barriers_ev": {"electrons": 3.63, "holes": 0.04}, "r2scan_gap_at_one_k_point_ev": 0.106, "largest_force_left_ev_angstrom": 0.148, "structure_from_learned_potential": {"lattice_angstrom": [[9.567, 5.524, 0.0], [-9.567, 5.524, 0.0], [0.0, 0.0, 50.041]], "sites_fractional": [["Ga", 0.9968, 0.5041, 0.5583], ["Ga", 0.1631, 0.8325, 0.5648], ["Ga", 0.9985, 0.0012, 0.5546], ["Ga", 0.1641, 0.3377, 0.5579], ["Ga", 0.334, 0.6743, 0.5606], ["Ga", 0.3311, 0.1673, 0.5601], ["Ga", 0.4939, 0.5001, 0.5584], ["Ga", 0.6596, 0.8302, 0.5649], ["Ga", 0.5036, 0.006, 0.5618], ["Ga", 0.6661, 0.3362, 0.5575], ["Ga", 0.8302, 0.6706, 0.5599], ["Ga", 0.8332, 0.1728, 0.5629], ["N", 0.1636, 0.668, 0.5476], ["N", 0.3306, 0.0007, 0.549], ["N", 0.1642, 0.1694, 0.5468], ["N", 0.3285, 0.5052, 0.5467], ["N", 0.5028, 0.838, 0.5483], ["N", 0.4972, 0.3335, 0.5472], ["N", 0.6616, 0.6693, 0.5483], ["N", 0.8291, 0.0014, 0.5508], ["N", 0.6699, 0.1694, 0.5474], ["N", 0.8325, 0.5041, 0.5463], ["N", 0.001, 0.8362, 0.548], ["N", 0.996, 0.335, 0.5481], ["Ga", 0.1671, 0.6677, 0.5089], ["Ga", 0.3327, 0.9991, 0.5097], ["Ga", 0.1679, 0.1677, 0.5075], ["Ga", 0.333, 0.5019, 0.5081], ["Ga", 0.5006, 0.834, 0.5094], ["Ga", 0.4995, 0.3331, 0.5082], ["Ga", 0.6661, 0.6678, 0.5091], ["Ga", 0.8302, 0.9997, 0.5091], ["Ga", 0.6665, 0.1659, 0.5087], ["Ga", 0.8335, 0.5006, 0.5078], ["Ga", 0.0014, 0.8321, 0.5085], ["Ga", 0.9987, 0.3332, 0.5085], ["N", 0.0, 0.5, 0.496], ["N", 0.1667, 0.8333, 0.496], ["N", 0.0, 0.0, 0.496], ["N", 0.1667, 0.3333, 0.496], ["N", 0.3333, 0.6667, 0.496], ["N", 0.3333, 0.1667, 0.496], ["N", 0.5, 0.5, 0.496], ["N", 0.6667, 0.8333, 0.496], ["N", 0.5, 0.0, 0.496], ["N", 0.6667, 0.3333, 0.496], ["N", 0.8333, 0.6667, 0.496], ["N", 0.8333, 0.1667, 0.496], ["Ga", 0.0, 0.5, 0.4569], ["Ga", 0.1667, 0.8333, 0.4569], ["Ga", 0.0, 0.0, 0.4569], ["Ga", 0.1667, 0.3333, 0.4569], ["Ga", 0.3333, 0.6667, 0.4569], ["Ga", 0.3333, 0.1667, 0.4569], ["Ga", 0.5, 0.5, 0.4569], ["Ga", 0.6667, 0.8333, 0.4569], ["Ga", 0.5, 0.0, 0.4569], ["Ga", 0.6667, 0.3333, 0.4569], ["Ga", 0.8333, 0.6667, 0.4569], ["Ga", 0.8333, 0.1667, 0.4569], ["N", 0.1667, 0.6667, 0.4441], ["N", 0.3333, 1.0, 0.4441], ["N", 0.1667, 0.1667, 0.4441], ["N", 0.3333, 0.5, 0.4441], ["N", 0.5, 0.8333, 0.4441], ["N", 0.5, 0.3333, 0.4441], ["N", 0.6667, 0.6667, 0.4441], ["N", 0.8333, 1.0, 0.4441], ["N", 0.6667, 0.1667, 0.4441], ["N", 0.8333, 0.5, 0.4441], ["N", 0.0, 0.8333, 0.4441], ["N", 1.0, 0.3333, 0.4441], ["Ga", 0.1667, 0.6667, 0.405], ["Ga", 0.3333, 1.0, 0.405], ["Ga", 0.1667, 0.1667, 0.405], ["Ga", 0.3333, 0.5, 0.405], ["Ga", 0.5, 0.8333, 0.405], ["Ga", 0.5, 0.3333, 0.405], ["Ga", 0.6667, 0.6667, 0.405], ["Ga", 0.8333, 1.0, 0.405], ["Ga", 0.6667, 0.1667, 0.405], ["Ga", 0.8333, 0.5, 0.405], ["Ga", 0.0, 0.8333, 0.405], ["Ga", 1.0, 0.3333, 0.405], ["N", 0.0, 0.5, 0.3922], ["N", 0.1667, 0.8333, 0.3922], ["N", 0.0, 0.0, 0.3922], ["N", 0.1667, 0.3333, 0.3922], ["N", 0.3333, 0.6667, 0.3922], ["N", 0.3333, 0.1667, 0.3922], ["N", 0.5, 0.5, 0.3922], ["N", 0.6667, 0.8333, 0.3922], ["N", 0.5, 0.0, 0.3922], ["N", 0.6667, 0.3333, 0.3922], ["N", 0.8333, 0.6667, 0.3922], ["N", 0.8333, 0.1667, 0.3922], ["Ga", 0.0, 0.5, 0.3531], ["Ga", 0.1667, 0.8333, 0.3531], ["Ga", 0.0, 0.0, 0.3531], ["Ga", 0.1667, 0.3333, 0.3531], ["Ga", 0.3333, 0.6667, 0.3531], ["Ga", 0.3333, 0.1667, 0.3531], ["Ga", 0.5, 0.5, 0.3531], ["Ga", 0.6667, 0.8333, 0.3531], ["Ga", 0.5, 0.0, 0.3531], ["Ga", 0.6667, 0.3333, 0.3531], ["Ga", 0.8333, 0.6667, 0.3531], ["Ga", 0.8333, 0.1667, 0.3531], ["N", 0.1667, 0.6667, 0.3403], ["N", 0.3333, 1.0, 0.3403], ["N", 0.1667, 0.1667, 0.3403], ["N", 0.3333, 0.5, 0.3403], ["N", 0.5, 0.8333, 0.3403], ["N", 0.5, 0.3333, 0.3403], ["N", 0.6667, 0.6667, 0.3403], ["N", 0.8333, 1.0, 0.3403], ["N", 0.6667, 0.1667, 0.3403], ["N", 0.8333, 0.5, 0.3403], ["N", 0.0, 0.8333, 0.3403], ["N", 1.0, 0.3333, 0.3403], ["H", 0.3333, 1.0, 0.3199], ["H", 0.1667, 0.1667, 0.3199], ["H", 0.3333, 0.5, 0.3199], ["H", 0.5, 0.8333, 0.3199], ["H", 0.6667, 0.6667, 0.3199], ["H", 0.6667, 0.1667, 0.3199], ["H", 0.8333, 0.5, 0.3199], ["H", 0.0, 0.8333, 0.3199], ["H", 1.0, 0.3333, 0.3199], ["Ga", 0.0057, 0.5075, 0.0005], ["Ga", 0.1691, 0.8374, 0.0003], ["Ga", 0.0051, 0.0039, 0.0026], ["Ga", 0.172, 0.3369, 0.0001], ["Ga", 0.3355, 0.6726, 0.0013], ["Ga", 0.3383, 0.1709, 0.001], ["Ga", 0.5036, 0.5086, 0.9992], ["Ga", 0.668, 0.8397, 0.0011], ["Ga", 0.5033, 0.0075, 0.0012], ["Ga", 0.6698, 0.3388, 0.0013], ["Ga", 0.836, 0.6729, 0.0016], ["Ga", 0.8413, 0.1758, 0.9981], ["N", 0.1696, 0.6714, 0.013], ["N", 0.3365, 0.0041, 0.0136], ["N", 0.1719, 0.1711, 0.0131], ["N", 0.337, 0.505, 0.0124], ["N", 0.5012, 0.8392, 0.0132], ["N", 0.5014, 0.341, 0.0125], ["N", 0.6677, 0.6718, 0.0135], ["N", 0.8379, 0.0074, 0.0127], ["N", 0.6722, 0.1724, 0.0134], ["N", 0.8386, 0.5064, 0.013], ["N", 0.0021, 0.8355, 0.0141], ["N", 0.0067, 0.3399, 0.0122], ["Ga", 0.1668, 0.6673, 0.0522], ["Ga", 0.3338, 0.0003, 0.0523], ["Ga", 0.1677, 0.1674, 0.0523], ["Ga", 0.3342, 0.5004, 0.0518], ["Ga", 0.5003, 0.8343, 0.0523], ["Ga", 0.5002, 0.3346, 0.0519], ["Ga", 0.6665, 0.667, 0.0522], ["Ga", 0.8337, 0.0014, 0.0519], ["Ga", 0.6678, 0.1672, 0.052], ["Ga", 0.8342, 0.5008, 0.0521], ["Ga", 0.0003, 0.8331, 0.0526], ["Ga", 0.0004, 0.3335, 0.0516], ["N", 0.0, 0.5, 0.0647], ["N", 0.1667, 0.8333, 0.0647], ["N", 0.0, 0.0, 0.0647], ["N", 0.1667, 0.3333, 0.0647], ["N", 0.3333, 0.6667, 0.0647], ["N", 0.3333, 0.1667, 0.0647], ["N", 0.5, 0.5, 0.0647], ["N", 0.6667, 0.8333, 0.0647], ["N", 0.5, 0.0, 0.0647], ["N", 0.6667, 0.3333, 0.0647], ["N", 0.8333, 0.6667, 0.0647], ["N", 0.8333, 0.1667, 0.0647], ["Ga", 0.0, 0.5, 0.1038], ["Ga", 0.1667, 0.8333, 0.1038], ["Ga", 0.0, 0.0, 0.1038], ["Ga", 0.1667, 0.3333, 0.1038], ["Ga", 0.3333, 0.6667, 0.1038], ["Ga", 0.3333, 0.1667, 0.1038], ["Ga", 0.5, 0.5, 0.1038], ["Ga", 0.6667, 0.8333, 0.1038], ["Ga", 0.5, 0.0, 0.1038], ["Ga", 0.6667, 0.3333, 0.1038], ["Ga", 0.8333, 0.6667, 0.1038], ["Ga", 0.8333, 0.1667, 0.1038], ["N", 0.1667, 0.6667, 0.1166], ["N", 0.3333, 1.0, 0.1166], ["N", 0.1667, 0.1667, 0.1166], ["N", 0.3333, 0.5, 0.1166], ["N", 0.5, 0.8333, 0.1166], ["N", 0.5, 0.3333, 0.1166], ["N", 0.6667, 0.6667, 0.1166], ["N", 0.8333, 1.0, 0.1166], ["N", 0.6667, 0.1667, 0.1166], ["N", 0.8333, 0.5, 0.1166], ["N", 0.0, 0.8333, 0.1166], ["N", 1.0, 0.3333, 0.1166], ["Ga", 0.1667, 0.6667, 0.1557], ["Ga", 0.3333, 1.0, 0.1557], ["Ga", 0.1667, 0.1667, 0.1557], ["Ga", 0.3333, 0.5, 0.1557], ["Ga", 0.5, 0.8333, 0.1557], ["Ga", 0.5, 0.3333, 0.1557], ["Ga", 0.6667, 0.6667, 0.1557], ["Ga", 0.8333, 1.0, 0.1557], ["Ga", 0.6667, 0.1667, 0.1557], ["Ga", 0.8333, 0.5, 0.1557], ["Ga", 0.0, 0.8333, 0.1557], ["Ga", 1.0, 0.3333, 0.1557], ["N", 0.0, 0.5, 0.1685], ["N", 0.1667, 0.8333, 0.1685], ["N", 0.0, 0.0, 0.1685], ["N", 0.1667, 0.3333, 0.1685], ["N", 0.3333, 0.6667, 0.1685], ["N", 0.3333, 0.1667, 0.1685], ["N", 0.5, 0.5, 0.1685], ["N", 0.6667, 0.8333, 0.1685], ["N", 0.5, 0.0, 0.1685], ["N", 0.6667, 0.3333, 0.1685], ["N", 0.8333, 0.6667, 0.1685], ["N", 0.8333, 0.1667, 0.1685], ["Ga", 0.0, 0.5, 0.2076], ["Ga", 0.1667, 0.8333, 0.2076], ["Ga", 0.0, 0.0, 0.2076], ["Ga", 0.1667, 0.3333, 0.2076], ["Ga", 0.3333, 0.6667, 0.2076], ["Ga", 0.3333, 0.1667, 0.2076], ["Ga", 0.5, 0.5, 0.2076], ["Ga", 0.6667, 0.8333, 0.2076], ["Ga", 0.5, 0.0, 0.2076], ["Ga", 0.6667, 0.3333, 0.2076], ["Ga", 0.8333, 0.6667, 0.2076], ["Ga", 0.8333, 0.1667, 0.2076], ["N", 0.1667, 0.6667, 0.2204], ["N", 0.3333, 1.0, 0.2204], ["N", 0.1667, 0.1667, 0.2204], ["N", 0.3333, 0.5, 0.2204], ["N", 0.5, 0.8333, 0.2204], ["N", 0.5, 0.3333, 0.2204], ["N", 0.6667, 0.6667, 0.2204], ["N", 0.8333, 1.0, 0.2204], ["N", 0.6667, 0.1667, 0.2204], ["N", 0.8333, 0.5, 0.2204], ["N", 0.0, 0.8333, 0.2204], ["N", 1.0, 0.3333, 0.2204], ["H", 0.3333, 1.0, 0.2408], ["H", 0.1667, 0.1667, 0.2408], ["H", 0.3333, 0.5, 0.2408], ["H", 0.5, 0.8333, 0.2408], ["H", 0.6667, 0.6667, 0.2408], ["H", 0.6667, 0.1667, 0.2408], ["H", 0.8333, 0.5, 0.2408], ["H", 0.0, 0.8333, 0.2408], ["H", 1.0, 0.3333, 0.2408], ["O", 0.4176, 0.5449, 0.8693], ["Al", 0.0051, 0.3539, 0.6184], ["O", 0.0107, 0.6205, 0.8465], ["P", 0.8703, 0.3047, 0.6796], ["O", 0.9956, 0.368, 0.6982], ["O", 0.5175, 0.9477, 0.6737], ["Al", 0.356, 0.5838, 0.7073], ["Al", 0.3704, 0.3263, 0.6696], ["O", 0.9142, 0.3071, 0.6502], ["O", 0.3373, 0.6696, 0.9637], ["N", 0.61, 0.3374, 0.7732], ["O", 0.5266, 0.6898, 0.7176], ["N", 0.5228, 0.0263, 0.5992], ["O", 0.3156, 0.8148, 0.6439], ["O", 0.529, 0.5454, 0.9604], ["O", 0.8408, 0.3335, 0.916], ["Al", 0.6676, 0.1883, 0.6106], ["O", 0.2064, 0.3252, 0.964], ["N", 0.975, 0.897, 0.8178], ["Al", 0.175, 0.6111, 0.9432], ["N", 0.3047, 0.4467, 0.6821], ["Al", 0.7343, 0.2536, 0.8458], ["P", 0.2803, 0.6522, 0.8011], ["O", 0.5515, 0.1689, 0.7146], ["Al", 0.8375, 0.3602, 0.9512], ["N", 0.7742, 0.3732, 0.6843], ["O", 0.3843, 0.3477, 0.7626], ["O", 0.2369, 0.5312, 0.8226], ["O", 0.5277, 0.035, 0.9631], ["O", 0.3866, 0.1612, 0.8731], ["O", 0.635, 0.2329, 0.6425], ["O", 0.7952, 0.4953, 0.8085], ["O", 0.7613, 0.8908, 0.7053], ["O", 0.0965, 0.3051, 0.7737], ["O", 0.2044, 0.7266, 0.917], ["Al", 0.5557, 0.6855, 0.8839], ["O", 0.8908, 0.2403, 0.8397], ["Al", 0.3596, 0.8837, 0.61], ["P", 0.6421, 0.8372, 0.7258], ["P", 0.1306, 0.0948, 0.6997], ["N", 0.4853, 0.7211, 0.6485], ["Al", 0.8463, 0.0179, 0.6806], ["O", 0.9779, 0.7641, 0.9031], ["Al", 0.3401, 0.1979, 0.9054], ["N", 0.6213, 0.1323, 0.8716], ["P", 0.5456, 0.4225, 0.7604], ["N", 0.317, 0.3559, 0.6366], ["O", 0.5848, 0.8481, 0.873], ["P", 0.9929, 0.226, 0.8589], ["Al", 0.4981, 0.6879, 0.949], ["O", 0.2315, 0.4651, 0.7297], ["O", 0.3033, 0.3223, 0.919], ["N", 0.1752, 0.8146, 0.6013], ["N", 0.6669, 0.85, 0.9625], ["O", 0.1693, 0.8463, 0.9643], ["Al", 0.8204, 0.5097, 0.6077], ["O", 0.0075, 0.5086, 0.9619], ["O", 0.2665, 0.6833, 0.868], ["Al", 0.673, 0.0177, 0.9518], ["Al", 0.0555, 0.9693, 0.8496], ["Al", 0.174, 0.9951, 0.9519], ["O", 0.5828, 0.4407, 0.73], ["N", 0.4176, 0.6916, 0.7867], ["O", 0.7761, 0.1397, 0.6869], ["Al", 0.2277, 0.3348, 0.752], ["O", 0.0781, 0.9517, 0.709], ["O", 0.0476, 0.2152, 0.9245], ["Al", 0.1762, 0.8644, 0.8989], ["Al", 0.8378, 0.8511, 0.9537], ["O", 0.9874, 0.5002, 0.6], ["Al", 0.582, 0.7137, 0.7795], ["Al", 0.1793, 0.75, 0.8458], ["P", 0.8226, 0.7893, 0.8206], ["O", 0.2038, 0.0257, 0.9171], ["O", 0.8544, 0.3549, 0.7783], ["N", 0.5218, 0.211, 0.9132], ["Al", 0.8401, 0.554, 0.8413], ["O", 0.8837, 0.1445, 0.8829], ["P", 0.1873, 0.3358, 0.9337], ["O", 0.3318, 0.7015, 0.5971], ["Al", 0.0311, 0.4107, 0.7796], ["Al", 0.3663, 0.7727, 0.8964], ["Al", 0.5941, 0.0556, 0.7022], ["P", 0.6771, 0.3693, 0.6586], ["Al", 0.5153, 0.1822, 0.9499], ["O", 0.2993, 0.196, 0.596], ["N", 0.6518, 0.8109, 0.6025], ["O", 0.9192, 0.9091, 0.8731], ["N", 0.031, 0.1389, 0.6831], ["P", 0.4765, 0.0992, 0.8859], ["O", 0.2763, 0.1638, 0.6854], ["O", 0.8327, 0.6561, 0.5951], ["O", 0.1591, 0.8928, 0.8621], ["O", 0.3439, 0.1445, 0.9634], ["O", 0.011, 0.9806, 0.9654], ["N", 0.6693, 0.3536, 0.9635], ["P", 0.7292, 0.358, 0.7922], ["O", 0.2737, 0.7734, 0.8163], ["O", 0.1928, 0.4737, 0.9275], ["Al", 0.8803, 0.1924, 0.9195], ["O", 0.1572, 0.3236, 0.5965], ["O", 0.1078, 0.3685, 0.8685], ["P", 0.6309, 0.8194, 0.6318], ["O", 0.754, 0.4058, 0.8637], ["O", 0.1619, 0.5108, 0.6329], ["O", 0.8452, 0.213, 0.6009], ["N", 0.381, 0.943, 0.8946], ["O", 0.717, 0.4984, 0.9176], ["O", 0.4289, 0.4605, 0.5932], ["O", 0.811, 0.6829, 0.9641], ["O", 0.0596, 0.1409, 0.8496], ["O", 0.6946, 0.3454, 0.5942], ["P", 0.3058, 0.3306, 0.6062], ["O", 0.7077, 0.0377, 0.9177], ["P", 0.8703, 0.8091, 0.8967], ["Al", 0.6861, 0.0162, 0.8828], ["O", 0.7056, 0.7943, 0.8067], ["O", 0.864, 0.8938, 0.9206], ["Al", 0.1345, 0.3282, 0.7006], ["O", 0.7664, 0.6664, 0.8399], ["N", 0.554, 0.3738, 0.6736], ["O", 0.4694, 0.7082, 0.9151], ["O", 0.7175, 0.6959, 0.8918], ["O", 0.773, 0.4963, 0.6409], ["O", 0.3238, 0.7039, 0.6871], ["Al", 0.3105, 0.5122, 0.6481], ["Al", 0.6757, 0.519, 0.9491], ["Al", 0.7109, 0.3652, 0.8991], ["O", 0.5843, 0.9377, 0.7259], ["N", 0.829, 0.1903, 0.9604], ["O", 0.6887, 0.8294, 0.7538], ["Al", 0.2644, 0.5271, 0.8567], ["O", 0.1452, 0.5869, 0.7829], ["O", 0.6015, 0.5674, 0.7731], ["P", 0.4114, 0.8021, 0.6647], ["Al", 0.1619, 0.6457, 0.6117], ["Al", 0.607, 0.3373, 0.707], ["O", 0.6724, 0.24, 0.8138], ["O", 0.165, 0.2137, 0.724], ["O", 0.7471, 0.9228, 0.6501]]}, "structure_after_r2scan": {"lattice_angstrom": [[9.567, 5.524, 0.0], [-9.567, 5.524, 0.0], [0.0, 0.0, 50.041]], "sites_fractional": [["Ga", 0.9975, 0.5023, 0.5595], ["Ga", 0.1636, 0.8299, 0.5652], ["Ga", 0.9986, 0.9999, 0.5552], ["Ga", 0.1661, 0.3355, 0.5581], ["Ga", 0.3328, 0.6709, 0.5609], ["Ga", 0.332, 0.1652, 0.5598], ["Ga", 0.4948, 0.4983, 0.5586], ["Ga", 0.6578, 0.8263, 0.5655], ["Ga", 0.5029, 0.0031, 0.5617], ["Ga", 0.6665, 0.3345, 0.558], ["Ga", 0.8303, 0.6679, 0.5604], ["Ga", 0.8335, 0.1713, 0.563], ["N", 0.1629, 0.6653, 0.5476], ["N", 0.3304, 0.9986, 0.5487], ["N", 0.1646, 0.167, 0.5465], ["N", 0.3299, 0.5034, 0.5466], ["N", 0.5021, 0.8349, 0.5483], ["N", 0.4984, 0.3321, 0.547], ["N", 0.6624, 0.6674, 0.5484], ["N", 0.8286, 0.9994, 0.5509], ["N", 0.6701, 0.168, 0.5474], ["N", 0.8338, 0.502, 0.5466], ["N", 0.0004, 0.8343, 0.5483], ["N", 0.9975, 0.334, 0.5484], ["Ga", 0.1666, 0.6669, 0.5092], ["Ga", 0.3327, 0.9987, 0.5098], ["Ga", 0.1677, 0.1674, 0.5076], ["Ga", 0.333, 0.5018, 0.5083], ["Ga", 0.5006, 0.8335, 0.5097], ["Ga", 0.4998, 0.333, 0.5083], ["Ga", 0.6663, 0.6678, 0.5094], ["Ga", 0.8299, 0.9995, 0.5095], ["Ga", 0.6665, 0.1658, 0.5089], ["Ga", 0.8339, 0.5005, 0.5082], ["Ga", 0.0013, 0.8319, 0.5089], ["Ga", 0.9989, 0.3336, 0.5089], ["N", 0.0, 0.5, 0.496], ["N", 0.1667, 0.8333, 0.496], ["N", 0.0, 0.0, 0.496], ["N", 0.1667, 0.3333, 0.496], ["N", 0.3333, 0.6667, 0.496], ["N", 0.3333, 0.1667, 0.496], ["N", 0.5, 0.5, 0.496], ["N", 0.6667, 0.8333, 0.496], ["N", 0.5, 0.0, 0.496], ["N", 0.6667, 0.3333, 0.496], ["N", 0.8333, 0.6667, 0.496], ["N", 0.8333, 0.1667, 0.496], ["Ga", 0.0, 0.5, 0.4569], ["Ga", 0.1667, 0.8333, 0.4569], ["Ga", 0.0, 0.0, 0.4569], ["Ga", 0.1667, 0.3333, 0.4569], ["Ga", 0.3333, 0.6667, 0.4569], ["Ga", 0.3333, 0.1667, 0.4569], ["Ga", 0.5, 0.5, 0.4569], ["Ga", 0.6667, 0.8333, 0.4569], ["Ga", 0.5, 0.0, 0.4569], ["Ga", 0.6667, 0.3333, 0.4569], ["Ga", 0.8333, 0.6667, 0.4569], ["Ga", 0.8333, 0.1667, 0.4569], ["N", 0.1667, 0.6667, 0.4441], ["N", 0.3333, 1.0, 0.4441], ["N", 0.1667, 0.1667, 0.4441], ["N", 0.3333, 0.5, 0.4441], ["N", 0.5, 0.8333, 0.4441], ["N", 0.5, 0.3333, 0.4441], ["N", 0.6667, 0.6667, 0.4441], ["N", 0.8333, 1.0, 0.4441], ["N", 0.6667, 0.1667, 0.4441], ["N", 0.8333, 0.5, 0.4441], ["N", 0.0, 0.8333, 0.4441], ["N", 1.0, 0.3333, 0.4441], ["Ga", 0.1667, 0.6667, 0.405], ["Ga", 0.3333, 1.0, 0.405], ["Ga", 0.1667, 0.1667, 0.405], ["Ga", 0.3333, 0.5, 0.405], ["Ga", 0.5, 0.8333, 0.405], ["Ga", 0.5, 0.3333, 0.405], ["Ga", 0.6667, 0.6667, 0.405], ["Ga", 0.8333, 1.0, 0.405], ["Ga", 0.6667, 0.1667, 0.405], ["Ga", 0.8333, 0.5, 0.405], ["Ga", 0.0, 0.8333, 0.405], ["Ga", 1.0, 0.3333, 0.405], ["N", 0.0, 0.5, 0.3922], ["N", 0.1667, 0.8333, 0.3922], ["N", 0.0, 0.0, 0.3922], ["N", 0.1667, 0.3333, 0.3922], ["N", 0.3333, 0.6667, 0.3922], ["N", 0.3333, 0.1667, 0.3922], ["N", 0.5, 0.5, 0.3922], ["N", 0.6667, 0.8333, 0.3922], ["N", 0.5, 0.0, 0.3922], ["N", 0.6667, 0.3333, 0.3922], ["N", 0.8333, 0.6667, 0.3922], ["N", 0.8333, 0.1667, 0.3922], ["Ga", 0.0, 0.5, 0.3531], ["Ga", 0.1667, 0.8333, 0.3531], ["Ga", 0.0, 0.0, 0.3531], ["Ga", 0.1667, 0.3333, 0.3531], ["Ga", 0.3333, 0.6667, 0.3531], ["Ga", 0.3333, 0.1667, 0.3531], ["Ga", 0.5, 0.5, 0.3531], ["Ga", 0.6667, 0.8333, 0.3531], ["Ga", 0.5, 0.0, 0.3531], ["Ga", 0.6667, 0.3333, 0.3531], ["Ga", 0.8333, 0.6667, 0.3531], ["Ga", 0.8333, 0.1667, 0.3531], ["N", 0.1667, 0.6667, 0.3403], ["N", 0.3333, 1.0, 0.3403], ["N", 0.1667, 0.1667, 0.3403], ["N", 0.3333, 0.5, 0.3403], ["N", 0.5, 0.8333, 0.3403], ["N", 0.5, 0.3333, 0.3403], ["N", 0.6667, 0.6667, 0.3403], ["N", 0.8333, 1.0, 0.3403], ["N", 0.6667, 0.1667, 0.3403], ["N", 0.8333, 0.5, 0.3403], ["N", 0.0, 0.8333, 0.3403], ["N", 1.0, 0.3333, 0.3403], ["H", 0.3333, 1.0, 0.3199], ["H", 0.1667, 0.1667, 0.3199], ["H", 0.3333, 0.5, 0.3199], ["H", 0.5, 0.8333, 0.3199], ["H", 0.6667, 0.6667, 0.3199], ["H", 0.6667, 0.1667, 0.3199], ["H", 0.8333, 0.5, 0.3199], ["H", 0.0, 0.8333, 0.3199], ["H", 1.0, 0.3333, 0.3199], ["Ga", 0.0037, 0.5015, 0.0001], ["Ga", 0.1676, 0.8328, 0.0003], ["Ga", 0.0034, 0.9989, 0.0022], ["Ga", 0.1714, 0.332, 0.9997], ["Ga", 0.334, 0.6675, 0.0007], ["Ga", 0.3364, 0.166, 0.0004], ["Ga", 0.5029, 0.5033, 0.9986], ["Ga", 0.666, 0.8336, 0.0007], ["Ga", 0.5018, 0.0026, 0.001], ["Ga", 0.6679, 0.3326, 0.001], ["Ga", 0.8348, 0.6676, 0.001], ["Ga", 0.8387, 0.1697, 0.9978], ["N", 0.168, 0.6662, 0.0128], ["N", 0.3356, 0.0002, 0.0136], ["N", 0.1703, 0.1663, 0.013], ["N", 0.3365, 0.5005, 0.0122], ["N", 0.4995, 0.8343, 0.013], ["N", 0.4999, 0.3362, 0.0123], ["N", 0.6666, 0.6665, 0.0133], ["N", 0.8361, 0.0019, 0.0126], ["N", 0.6707, 0.1675, 0.0135], ["N", 0.8372, 0.5016, 0.0127], ["N", 0.0002, 0.8306, 0.0141], ["N", 0.0058, 0.3349, 0.012], ["Ga", 0.1666, 0.6667, 0.0519], ["Ga", 0.3337, 1.0, 0.0522], ["Ga", 0.1675, 0.1668, 0.0521], ["Ga", 0.3342, 0.4999, 0.0516], ["Ga", 0.5, 0.8338, 0.0521], ["Ga", 0.4998, 0.3342, 0.0517], ["Ga", 0.6663, 0.6664, 0.052], ["Ga", 0.8334, 0.0009, 0.0517], ["Ga", 0.6676, 0.1667, 0.052], ["Ga", 0.8341, 0.5005, 0.0519], ["Ga", 0.9999, 0.8326, 0.0525], ["Ga", 0.0003, 0.333, 0.0514], ["N", 0.0, 0.5, 0.0647], ["N", 0.1667, 0.8333, 0.0647], ["N", 0.0, 0.0, 0.0647], ["N", 0.1667, 0.3333, 0.0647], ["N", 0.3333, 0.6667, 0.0647], ["N", 0.3333, 0.1667, 0.0647], ["N", 0.5, 0.5, 0.0647], ["N", 0.6667, 0.8333, 0.0647], ["N", 0.5, 0.0, 0.0647], ["N", 0.6667, 0.3333, 0.0647], ["N", 0.8333, 0.6667, 0.0647], ["N", 0.8333, 0.1667, 0.0647], ["Ga", 0.0, 0.5, 0.1038], ["Ga", 0.1667, 0.8333, 0.1038], ["Ga", 0.0, 0.0, 0.1038], ["Ga", 0.1667, 0.3333, 0.1038], ["Ga", 0.3333, 0.6667, 0.1038], ["Ga", 0.3333, 0.1667, 0.1038], ["Ga", 0.5, 0.5, 0.1038], ["Ga", 0.6667, 0.8333, 0.1038], ["Ga", 0.5, 0.0, 0.1038], ["Ga", 0.6667, 0.3333, 0.1038], ["Ga", 0.8333, 0.6667, 0.1038], ["Ga", 0.8333, 0.1667, 0.1038], ["N", 0.1667, 0.6667, 0.1166], ["N", 0.3333, 1.0, 0.1166], ["N", 0.1667, 0.1667, 0.1166], ["N", 0.3333, 0.5, 0.1166], ["N", 0.5, 0.8333, 0.1166], ["N", 0.5, 0.3333, 0.1166], ["N", 0.6667, 0.6667, 0.1166], ["N", 0.8333, 1.0, 0.1166], ["N", 0.6667, 0.1667, 0.1166], ["N", 0.8333, 0.5, 0.1166], ["N", 0.0, 0.8333, 0.1166], ["N", 1.0, 0.3333, 0.1166], ["Ga", 0.1667, 0.6667, 0.1557], ["Ga", 0.3333, 1.0, 0.1557], ["Ga", 0.1667, 0.1667, 0.1557], ["Ga", 0.3333, 0.5, 0.1557], ["Ga", 0.5, 0.8333, 0.1557], ["Ga", 0.5, 0.3333, 0.1557], ["Ga", 0.6667, 0.6667, 0.1557], ["Ga", 0.8333, 1.0, 0.1557], ["Ga", 0.6667, 0.1667, 0.1557], ["Ga", 0.8333, 0.5, 0.1557], ["Ga", 0.0, 0.8333, 0.1557], ["Ga", 1.0, 0.3333, 0.1557], ["N", 0.0, 0.5, 0.1685], ["N", 0.1667, 0.8333, 0.1685], ["N", 0.0, 0.0, 0.1685], ["N", 0.1667, 0.3333, 0.1685], ["N", 0.3333, 0.6667, 0.1685], ["N", 0.3333, 0.1667, 0.1685], ["N", 0.5, 0.5, 0.1685], ["N", 0.6667, 0.8333, 0.1685], ["N", 0.5, 0.0, 0.1685], ["N", 0.6667, 0.3333, 0.1685], ["N", 0.8333, 0.6667, 0.1685], ["N", 0.8333, 0.1667, 0.1685], ["Ga", 0.0, 0.5, 0.2076], ["Ga", 0.1667, 0.8333, 0.2076], ["Ga", 0.0, 0.0, 0.2076], ["Ga", 0.1667, 0.3333, 0.2076], ["Ga", 0.3333, 0.6667, 0.2076], ["Ga", 0.3333, 0.1667, 0.2076], ["Ga", 0.5, 0.5, 0.2076], ["Ga", 0.6667, 0.8333, 0.2076], ["Ga", 0.5, 0.0, 0.2076], ["Ga", 0.6667, 0.3333, 0.2076], ["Ga", 0.8333, 0.6667, 0.2076], ["Ga", 0.8333, 0.1667, 0.2076], ["N", 0.1667, 0.6667, 0.2204], ["N", 0.3333, 1.0, 0.2204], ["N", 0.1667, 0.1667, 0.2204], ["N", 0.3333, 0.5, 0.2204], ["N", 0.5, 0.8333, 0.2204], ["N", 0.5, 0.3333, 0.2204], ["N", 0.6667, 0.6667, 0.2204], ["N", 0.8333, 1.0, 0.2204], ["N", 0.6667, 0.1667, 0.2204], ["N", 0.8333, 0.5, 0.2204], ["N", 0.0, 0.8333, 0.2204], ["N", 1.0, 0.3333, 0.2204], ["H", 0.3333, 1.0, 0.2408], ["H", 0.1667, 0.1667, 0.2408], ["H", 0.3333, 0.5, 0.2408], ["H", 0.5, 0.8333, 0.2408], ["H", 0.6667, 0.6667, 0.2408], ["H", 0.6667, 0.1667, 0.2408], ["H", 0.8333, 0.5, 0.2408], ["H", 0.0, 0.8333, 0.2408], ["H", 1.0, 0.3333, 0.2408], ["O", 0.417, 0.5216, 0.871], ["Al", 0.9947, 0.3475, 0.6202], ["O", 0.9995, 0.5959, 0.8485], ["P", 0.8585, 0.2822, 0.6806], ["O", 0.9833, 0.3431, 0.6992], ["O", 0.5033, 0.9241, 0.6735], ["Al", 0.3403, 0.5579, 0.7081], ["Al", 0.362, 0.3076, 0.6697], ["O", 0.9038, 0.2898, 0.6511], ["O", 0.3332, 0.6549, 0.9633], ["N", 0.5976, 0.3074, 0.7741], ["O", 0.5131, 0.6682, 0.7165], ["N", 0.5191, 0.0211, 0.5988], ["O", 0.3038, 0.791, 0.6431], ["O", 0.5284, 0.5352, 0.9598], ["O", 0.8384, 0.3147, 0.9155], ["Al", 0.6637, 0.1816, 0.6108], ["O", 0.2082, 0.315, 0.9639], ["N", 0.9562, 0.8611, 0.8173], ["Al", 0.1693, 0.59, 0.9429], ["N", 0.2928, 0.4235, 0.6824], ["Al", 0.7272, 0.2244, 0.8452], ["P", 0.2649, 0.6144, 0.8014], ["O", 0.5348, 0.1443, 0.7135], ["Al", 0.8334, 0.3467, 0.9502], ["N", 0.7642, 0.3529, 0.685], ["O", 0.3735, 0.3167, 0.7622], ["O", 0.2416, 0.5016, 0.8235], ["O", 0.5241, 0.0243, 0.9631], ["O", 0.3825, 0.1364, 0.8725], ["O", 0.6284, 0.2212, 0.6425], ["O", 0.7945, 0.4585, 0.8085], ["O", 0.7503, 0.8686, 0.7064], ["O", 0.0799, 0.2631, 0.7727], ["O", 0.1936, 0.7044, 0.9173], ["Al", 0.5563, 0.6681, 0.8837], ["O", 0.8889, 0.2181, 0.8398], ["Al", 0.3574, 0.8784, 0.6103], ["P", 0.6279, 0.8124, 0.7263], ["P", 0.1206, 0.0715, 0.698], ["N", 0.4745, 0.7004, 0.648], ["Al", 0.8352, 0.9948, 0.6818], ["O", 0.9748, 0.7474, 0.9049], ["Al", 0.3375, 0.1786, 0.9043], ["N", 0.6148, 0.1045, 0.8714], ["P", 0.535, 0.394, 0.7612], ["N", 0.317, 0.3454, 0.6363], ["O", 0.6057, 0.8294, 0.8703], ["P", 0.9901, 0.2005, 0.8587], ["Al", 0.4951, 0.6757, 0.9482], ["O", 0.2168, 0.4344, 0.7302], ["O", 0.2985, 0.3012, 0.9187], ["N", 0.174, 0.8084, 0.6013], ["N", 0.6633, 0.8384, 0.9622], ["O", 0.1661, 0.838, 0.9644], ["Al", 0.8174, 0.5045, 0.6089], ["O", 0.0043, 0.4938, 0.9617], ["O", 0.2601, 0.6557, 0.8684], ["Al", 0.668, 0.0053, 0.9513], ["Al", 0.042, 0.9368, 0.8484], ["Al", 0.1705, 0.9848, 0.9513], ["O", 0.5769, 0.4175, 0.731], ["N", 0.3946, 0.657, 0.7838], ["O", 0.7626, 0.1168, 0.6871], ["Al", 0.2164, 0.3012, 0.7515], ["O", 0.0641, 0.9259, 0.706], ["O", 0.0441, 0.1992, 0.9254], ["Al", 0.1696, 0.8457, 0.8986], ["Al", 0.8352, 0.8415, 0.9531], ["O", 0.9854, 0.4962, 0.6009], ["Al", 0.5629, 0.6804, 0.7798], ["Al", 0.169, 0.7204, 0.8462], ["P", 0.8031, 0.7553, 0.8205], ["O", 0.2004, 0.0094, 0.9166], ["O", 0.8364, 0.3122, 0.7766], ["N", 0.5184, 0.1914, 0.9126], ["Al", 0.8307, 0.5239, 0.8409], ["O", 0.882, 0.122, 0.883], ["P", 0.186, 0.3194, 0.9335], ["O", 0.3285, 0.6931, 0.597], ["Al", 0.0125, 0.3667, 0.7787], ["Al", 0.3498, 0.7455, 0.8973], ["Al", 0.5801, 0.0313, 0.7024], ["P", 0.6707, 0.3552, 0.6594], ["Al", 0.5115, 0.1706, 0.9494], ["O", 0.3042, 0.191, 0.5955], ["N", 0.6472, 0.8037, 0.6027], ["O", 0.9077, 0.8759, 0.8724], ["N", 0.019, 0.119, 0.6827], ["P", 0.4717, 0.0747, 0.8855], ["O", 0.2629, 0.1386, 0.6825], ["O", 0.8276, 0.6483, 0.5955], ["O", 0.1509, 0.8673, 0.8618], ["O", 0.3408, 0.1339, 0.9631], ["O", 0.0079, 0.971, 0.9652], ["N", 0.6659, 0.3415, 0.9632], ["P", 0.718, 0.3216, 0.7921], ["O", 0.2592, 0.7364, 0.8165], ["O", 0.1928, 0.4577, 0.9269], ["Al", 0.8773, 0.1739, 0.9186], ["O", 0.1631, 0.3174, 0.5956], ["O", 0.1079, 0.3403, 0.8688], ["P", 0.6226, 0.8009, 0.6323], ["O", 0.7437, 0.3758, 0.8632], ["O", 0.1561, 0.4971, 0.6333], ["O", 0.8429, 0.2094, 0.6008], ["N", 0.3744, 0.9192, 0.8945], ["O", 0.7206, 0.4771, 0.9178], ["O", 0.4326, 0.455, 0.5931], ["O", 0.8087, 0.6729, 0.9635], ["O", 0.0507, 0.1106, 0.8492], ["O", 0.6939, 0.3409, 0.5944], ["P", 0.3086, 0.3249, 0.606], ["O", 0.7041, 0.0198, 0.9175], ["P", 0.8661, 0.7893, 0.8976], ["Al", 0.6854, 0.9928, 0.8824], ["O", 0.6838, 0.759, 0.8074], ["O", 0.8671, 0.8857, 0.9202], ["Al", 0.1224, 0.3026, 0.7009], ["O", 0.7491, 0.6297, 0.8394], ["N", 0.5464, 0.3586, 0.674], ["O", 0.467, 0.6966, 0.9144], ["O", 0.7117, 0.6741, 0.8958], ["O", 0.7701, 0.483, 0.642], ["O", 0.309, 0.6774, 0.6863], ["Al", 0.3022, 0.4944, 0.6491], ["Al", 0.6755, 0.5076, 0.9482], ["Al", 0.7072, 0.3433, 0.8984], ["O", 0.5724, 0.915, 0.7262], ["N", 0.8239, 0.1774, 0.9602], ["O", 0.6696, 0.7979, 0.7543], ["Al", 0.264, 0.501, 0.8576], ["O", 0.1215, 0.5391, 0.7858], ["O", 0.5878, 0.537, 0.7743], ["P", 0.3991, 0.7779, 0.6646], ["Al", 0.164, 0.6422, 0.614], ["Al", 0.5963, 0.315, 0.7072], ["O", 0.6614, 0.2029, 0.8134], ["O", 0.161, 0.1867, 0.7226], ["O", 0.7364, 0.8995, 0.6514]]}, "definitions": "The barrier for holes is the channel's valence edge less the insulator's, and that for electrons is the insulator's conduction edge less the channel's. By our own rule, the glass's valence edge passes over one filled level for every 20 anions, which in oxides usually puts it 0.2 to 0.7 eV under the highest, and with nitrogen can put it further. Its conduction edge passes over up to as many empty levels that are spread over fewer than ten atoms.", "run_times": ["r²SCAN and HSE06 on the channel's crystal (4 atoms): 11 s on 16 vCPUs (Intel Xeon).", "melt, quench and vibrations of the glass with PET-MAD, 6 runs (124 atoms): 2,501 to 3,878 s each on 4 vCPUs (AMD EPYC).", "r²SCAN relaxation of the glass in the DFT code, with no result: 490 s on 16 vCPUs (AMD EPYC).", "r²SCAN relaxation of the glass in the DFT code, 5 runs (124 atoms): 137 to 639 s each on 16 vCPUs (AMD EPYC, Intel Xeon).", "levels of the glass in the DFT code, once with HSE06 and twice with dielectric-dependent PBE0, 5 runs (124 atoms): 275 to 409 s each on 16 vCPUs (AMD EPYC, Intel Xeon).", "melt and quench of the insulator on the channel with PET-MAD, 10 runs (308 atoms): 1,383 to 1,779 s each on 16 vCPUs (AMD EPYC, Intel Xeon).", "r²SCAN relaxation of the stack in the DFT code, 10 runs (398 atoms): 393 to 882 s each on 16 vCPUs (AMD EPYC, Intel Xeon)."]}